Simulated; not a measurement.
{"formula": "Bi4(BO3)4(O2)", "space_group": "P-1", "property": "refractive index and optical absorption", "method": {"name": "r²SCAN by independent particles, moved to HSE06's gap, without excitons, local fields, phonons or spin–orbit coupling", "program": "dft", "known_error": "We have no test on magnets, and in our tests on 54 other crystals with direct gaps over 1.2 eV, it missed the refractive index measured below the gap by 3% on average."}, "notes": ["The onsets share the error of HSE06's gap. We have no test on such magnets, and in our tests on 44 magnetic insulators of 3d metals HSE06 missed the measured gap by 0.7 eV on average.", "Coordinates of k are in the reciprocal axes of the conventional cell.", "The remaining notes are on the crystal's structure and ground state.", "Where the moments lie on non-metals, the gap in r²SCAN can be far narrower than a hybrid functional's.", "r²SCAN can choose the wrong magnetic order, or give one to a crystal that really has none."], "caution": "Some of these results are doubtful; see the notes after them.", "values": {"refractive_index_at_long_wavelengths": 2.05, "electronic_permittivity": 4.2, "refractive_index_at_589_nm": 2.14, "refractive_index_at_589_nm_by_polarisation": {"at 32° from b": 2.0, "nearly perpendicular to the bc plane": 2.16, "at 14° from c": 2.26}, "birefringence_at_long_wavelengths": 0.173, "birefringence_at_589_nm": 0.259, "abbe_number": null, "onset_of_direct_absorption_at_1_per_μm_eV": 1.86, "onset_above_band_gap_eV": 0.26, "onset_of_direct_absorption_at_10_per_μm_eV": 5.55, "direct_absorption_at_589_nm_per_μm": 8.3, "efficiency_of_an_ideal_solar_cell_0.5_μm_thick_by_direct_absorption_percent": 21.1}, "structure": {"cell": {"a": 6.425, "b": 6.504, "c": 7.984, "alpha": 109.87, "beta": 110.45, "gamma": 91.13}, "sites": [["Bi", "2i", 0.2025, 0.3381, 0.2056], ["Bi", "2i", 0.2669, 0.2101, 0.6365], ["B", "2i", 0.1717, 0.6605, 0.6276], ["B", "2i", 0.1889, 0.8373, 0.2364], ["O", "2i", 0.0307, 0.2046, 0.8837], ["O", "2i", 0.0999, 0.8158, 0.5477], ["O", "2i", 0.1173, 0.6303, 0.7713], ["O", "2i", 0.2936, 0.0523, 0.3616], ["O", "2i", 0.3022, 0.5113, 0.5599], ["O", "2i", 0.3231, 0.6743, 0.2351], ["O", "2i", 0.4827, 0.0103, 0.0721]], "relaxed_in": "r²SCAN", "starting_structure": "a calculated one from the Alexandria database"}, "ground_state": {"method": "r²SCAN", "program": "dft", "energy_above_hull_meV_per_atom": 68, "magnetic_order": "ferromagnetic", "kind_of_order_is_decided_in_this_method": false}, "notes_on_the_results": {"notes": ["Every transition is moved up by 1.03 eV, which makes the least direct gap 1.86 eV, as in HSE06. The band gap in HSE06 is 1.60 eV, and without phonons nothing is absorbed between the two.", "The transition across r²SCAN's least direct gap, at a point near k = (0.21, 0.42, −0.08), is weak: its Kane energy 2|p|²/m is 0.14 eV, as a mean over polarisations. No transition at that point up to 3.0 eV higher has a mean Kane energy of 1 eV.", "Some polarisation reaches 1 per μm at 1.86 eV, and at 2.07 eV all of them do, a spread of 0.20 eV. The first polarisation lies at 46° from b and the last at 40° from b, 78° apart.", "Up to 9 eV, the mean ε₂, smoothed by 0.1 eV, has peaks of 1.6 at 2.1 eV and 6.2 at 8.0 eV.", "Light of 589 nm lies above the direct gap, so the index there is the real part of a complex one, which we haven't tested and which can change fast with the wavelength. The mean index doesn't rise from 656 nm to 486, where it is 2.51 and 1.93, so it has no Abbe number.", "Sunlight (AM1.5G) offers 25.4 mA/cm² above the band gap of 1.60 eV, of which a film 500 nm thick on a mirror, with no reflection at its front, absorbs 17.7 by direct transitions. With only the radiative loss of a perfect absorber with that gap, a film's efficiency would be 21.1%. That is as uncertain as the absorption near the edge.", "The shift exceeds the gap that it corrects, so the strength of the absorption near the edge is uncertain. Where that absorption is strong, the index is uncertain too, even at long wavelengths. In a magnet one shift for all transitions is crude, and those within an ion's own shell, which colour many such crystals, are missing. Local fields, which are strong in a molecule or a molecular ion, would lower the index most along its bonds, and can halve the birefringence. If p, d or f levels of Bi form a band edge, spin–orbit coupling mixes them, which can brighten a weak or forbidden transition, though not one that parity forbids, and can shrink the spread between polarisations.", "The remaining notes are on the crystal's structure and ground state.", "The magnetic order is undecided, since the lowest states are too close to rank with confidence.", "The gap depends on the order: in r²SCAN and on the same k-points, another state, with opposed spins and no net moment, has a gap that is 0.14 eV wider."]}, "run_times": {"this_property": ["HSE06 single point with band energies (22 atoms, 36 k-points, bands at 9 k-points, spin-polarised): 59 s on 16 vCPUs (AMD EPYC).", "r²SCAN single point with independent-particle optics (22 atoms, 150 k-points, 75-point k-mesh for the optics, 143 bands, k·p interpolation between the k-points, spin-polarised): 96 s on 16 vCPUs (Intel Xeon).", "r²SCAN single point with independent-particle optics (22 atoms, 150 k-points, 1 k-point for the optics, 29 empty bands, spin-polarised): 58 s on 16 vCPUs (AMD EPYC).", "Together these used 57 vCPU-minutes."]}}